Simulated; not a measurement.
{"formula": "FeBr2", "space_group": "P-3m1", "property": "relaxed structure and ground state", "method": {"name": "vdW-DF-cx", "program": "VASP 6.6.1", "in_general": "The crystal is relaxed with density functional theory in VASP, a plane-wave PAW code, using vdW-DF-cx, a nonlocal van der Waals functional, with spin. DFT starts from a learned potential's guess (PET-MAD or PET-OMat) where that lies near the starting structure, and from the starting structure too where the guess goes far. A few collinear magnetic orders are tried wherever a moment survives, and the relaxation keeps the starting symmetry unless such an order lowers it. All this is at 0 K, for perfectly ordered crystals, without zero-point energy, spin–orbit coupling or a Hubbard U. VASP gives the energies, forces and stresses, and our own optimiser moves the atoms and the cell, with the stress corrected for the finite cutoff.", "caveats": ["This functional's exchange is a GGA's, which makes a magnetic insulator's gap far too narrow, or closes it. In our test rev-vdW-DF2 gave NiCl₂ 1.0 eV, where HSE06 gave 4.2.", "The ground state's runs didn't search the filling of the open d or f shell, so a state of lower energy, perhaps with a gap, may have been missed."]}, "notes": ["This functional's exchange is a GGA's, which makes a magnetic insulator's gap far too narrow, or closes it. In our test rev-vdW-DF2 gave NiCl₂ 1.0 eV, where HSE06 gave 4.2."], "values": {"volume_Å3_per_atom": 23.76, "density_g_per_cm3": 5.02, "formation_energy_eV_per_atom": -0.41, "band_gap_eV": 0.0, "magnetic_order": "antiferromagnetic", "net_spin_moment_μB_per_formula_unit": 0.0, "largest_atomic_spin_moment_μB": 3.45}, "structure": {"cell": {"a": 3.643, "c": 6.202}, "sites": [["Fe", "1a", 0, 0, 0], ["Br", "2d", "1/3", "2/3", 0.243]], "relaxed_in": "vdW-DF-cx", "starting_structure": "a measured one from the Crystallography Open Database", "before_relaxation": {"space_group": "P-3m1", "cell": {"a": 3.776, "c": 6.227}, "sites": [["Fe", "1a", 0, 0, 0], ["Br", "2d", "1/3", "2/3", 0.2381]]}}, "measured": ["Measured at an unlisted temperature: a = 3.776 Å and c = 6.227 Å (Zeitschrift für Kristallographie - New Crystal Structures 216, 510, 2001; COD 8101148). The relaxed volume is 7.3% smaller. In the measured cell, the relaxed fractional coordinates put every atom within 0.04 Å of its measured place."], "notes_on_the_results": {"notes": ["Relaxed FeBr₂: space group P-3m1, 3 atoms in the primitive cell, 23.76 Å³ per atom, 5.02 g/cm³", "Neighbours: Fe has 6 Br at 2.59 Å [FeBr₆ octahedron]. Br has 3 Fe at 2.59 Å. The shortest Fe–Fe distance is 3.64 Å.", "The strongest bonds, judged by their lengths, form layers, and the shortest contact between those is Br–Br at 3.82 Å.", "DFT ends in this structure both from the starting structure and from a learned potential's guess.", "Formation energy: −0.410 eV per atom, from ferromagnetic bcc Fe (space group Im-3m) and solid Br₂ (space group Cmce).", "Magnetism: antiferromagnetic, with no net moment. Spins are parallel out to 3.64 Å, and opposed in all of the Fe–Fe pairs at 6.20 Å and in none at 6.31 Å. The spins form alternating (001) layers, 6.2 Å apart. The moments within atomic spheres, whose radii are about 0.4 of each atom's shortest bond and so grow with it, are Fe ±3.45, Br ±0.16 μB.", "This is the lowest state found from nine collinear starts. On the structure relaxed from parallel spins, rougher runs with fewer k-points give the states these energies in meV per Fe, by the share of Fe–Fe pairs that are opposed: this order (none at 3.65 Å and all at 6.26 Å), −7.2; none at 3.65 Å and half at 6.26 Å, −3.6; parallel, 0; 1/3 at 3.65 Å and all at 6.26 Å, +42. With each relaxed and with the full k-points, this state lies 7.5 meV per Fe below parallel spins. The list leaves out further states, from +82 up.", "The Fe ions lie on a symmetry axis with their d level partly filled, and no run started from a Jahn–Teller distortion that alternates from ion to ion. So vdW-DF-cx could have missed a gap that needs such a distortion, or an order of the orbitals or charges.", "Band gap (vdW-DF-cx): none, so it is a metal. The density of states at the Fermi level, averaged over about 0.1 eV, is 0.72 per eV per atom."]}, "run_times": {"this_calculation": ["VASP, vdW-DF-cx single point, 16 runs (light settings): from 21 s (3 atoms, 75 k-points, spin-polarised) to 4.2 min (12 atoms, 72 k-points, spin-polarised) on 16 vCPUs, summing to 23 min.", "The learned potential PET-OMat, finite-difference Hessian to precondition DFT's relaxation, 8 runs: from 8 s to 9 s (both of those: 3 atoms) on 4 vCPUs (Intel Xeon), summing to 68 s.", "VASP, vdW-DF-cx relaxation, 8 runs: from 50 s (3 atoms, 196 k-points, 3 steps) to 7.6 min (6 atoms, 972 k-points, spin-polarised, 3 steps) on 16 vCPUs, summing to 27 min.", "VASP, vdW-DF-cx single point with band energies (6 atoms, 972 k-points, bands at 115 k-points, spin-polarised): 3.6 min on 16 vCPUs (Intel Xeon).", "Together these used 14 vCPU-hours."]}}